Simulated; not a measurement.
{"formula": "Cu2ZnSiTeS3", "space_group": "Cm", "property": "Seebeck coefficient against doping and temperature", "of": {"carriers": "electrons"}, "method": {"name": "Boltzmann equation at a constant relaxation time, on HSE06's bands with spin–orbit coupling, as our own script fitted them to its levels and r²SCAN's", "program": "The DFT code and BoltzTraP2 26.3.1", "known_error": "In our only tests with gaps over 1 eV in r²SCAN, on three oxides and TiCoSb, whose gaps reach 2.2 eV, it fell short of all 14 measured coefficients, typically by a third."}, "notes": ["BoltzTraP2 interpolated the bands from 532 k-points that symmetry leaves distinct, and misses further points near the edges by about 1 meV.", "Each mass is that of one parabolic band with as many electrons and the same conductivity or Seebeck coefficient.", "The values without an axis are for grains of all orientations side by side. In so low a symmetry the axes are the conductivity's principal ones, which are found anew at each doping and temperature.", "While one sign of carrier conducts, the coefficient depends on how the relaxation time changes with energy, and not on its length. The second set of values has scattering in proportion to the density of states, which in doped crystals missed measurements by more, nearly always falling short, and sometimes had the wrong sign.", "Doping only moves the Fermi level in the static crystal's bands, which is crude at 10²¹ per cm³. Phonon drag and polarons are left out, and whether the crystal can be so doped or so heated isn't calculated.", "The remaining notes are on the crystal's structure and ground state.", "r²SCAN puts Cu's and Ag's filled d levels too high, so such a compound's gap is typically 0.6 to 1.1 eV too narrow, and can close."], "caution": "Some of these results are doubtful; see the notes after them.", "values": {"net_doping_per_cm3": [1e+18, 1e+19, 1e+20, 1e+21], "seebeck_coefficient_microvolt_per_K": {"300 K": [-320, -148, -67, null], "600 K": [-445, -259, -126, null], "900 K": [-533, -340, -180, null]}, "seebeck_coefficient_with_scattering_by_density_of_states_microvolt_per_K": {"300 K": [-257, -87, -20, null], "600 K": [-350, -163, -43, null], "900 K": [-418, -226, -75, null]}, "seebeck_coefficient_by_axis_microvolt_per_K": {"best conducting": {"300 K": [-326, -155, -74, null], "600 K": [-459, -273, -138, null], "900 K": [-550, -358, -195, null]}, "second": {"300 K": [-318, -146, -61, null], "600 K": [-437, -251, -115, null], "900 K": [-517, -325, -163, null]}, "third": {"300 K": [-311, -138, -57, null], "600 K": [-427, -241, -110, null], "900 K": [-510, -318, -162, null]}}, "conductivity_over_relaxation_time_1e18_per_ohm_m_s": {"300 K": [0.11, 1.0, 8.4, null], "600 K": [0.096, 0.93, 8.0, null], "900 K": [0.084, 0.83, 7.4, null]}, "conductivity_over_relaxation_time_by_axis_1e18_per_ohm_m_s": {"best conducting": {"300 K": [0.14, 1.4, 13, null], "600 K": [0.14, 1.4, 13, null], "900 K": [0.13, 1.3, 12, null]}, "second": {"300 K": [0.1, 0.97, 7.2, null], "600 K": [0.087, 0.84, 6.7, null], "900 K": [0.073, 0.71, 6.0, null]}, "third": {"300 K": [0.082, 0.75, 4.9, null], "600 K": [0.065, 0.61, 4.5, null], "900 K": [0.052, 0.5, 4.1, null]}}, "fermi_level_above_the_conduction_band_bottom_eV": {"300 K": [-0.03, 0.05, 0.21, null], "600 K": [-0.12, 0.01, 0.19, null], "900 K": [-0.25, -0.07, 0.15, null]}, "conductivity_mass_in_electron_masses": {"300 K": [0.26, 0.27, 0.34, null], "600 K": [0.29, 0.3, 0.35, null], "900 K": [0.33, 0.34, 0.38, null]}, "seebeck_mass_in_electron_masses": {"300 K": [0.26, 0.28, 0.49, null], "600 K": [0.34, 0.37, 0.52, null], "900 K": [0.45, 0.47, 0.58, null]}, "highest_power_factor_over_relaxation_time_1e10_W_per_m_K2_s": {"300 K": 4.9, "600 K": 21, "900 K": 42}, "doping_at_that_power_factor_per_cm3": {"300 K": 7e+20, "600 K": 8e+20, "900 K": 9e+20}, "seebeck_coefficient_at_that_power_factor_microvolt_per_K": {"300 K": -34, "600 K": -67, "900 K": -92}, "with_a_coefficient_of_at_least_100_microvolt_per_K": {"highest_power_factor_over_relaxation_time_1e10_W_per_m_K2_s": {"300 K": 2.8, "600 K": 14, "900 K": 39}, "doping_at_that_power_factor_per_cm3": {"300 K": 3e+19, "600 K": 2e+20, "900 K": 7e+20}, "seebeck_coefficient_at_that_power_factor_microvolt_per_K": {"300 K": -100, "600 K": -101, "900 K": -100}}, "gap_of_these_bands_eV": 1.84}, "structure": {"cell": {"a": 7.723, "b": 7.565, "c": 6.612, "beta": 124.77}, "sites": [["Cu", "4b", 0, 0.2187, 0], ["Zn", "2a", 0.4912, 0, 0.46], ["Si", "2a", 0.9632, 0, 0.4617], ["Te", "2a", 0.3554, 0, 0.7403], ["S", "2a", 0.8618, 0, 0.7052], ["S", "4b", 0.3581, 0.2681, 0.2246]], "relaxed_in": "r²SCAN", "starting_structure": "a calculated one from the Open Quantum Materials Database"}, "ground_state": {"method": "r²SCAN", "program": "dft", "energy_above_hull_meV_per_atom": 50, "magnetic_order": "none"}, "notes_on_the_results": {"notes": ["The bands are r²SCAN's, corrected by a fit to HSE06's own levels at 51 k-points. Near the edges the fit misses a point that is left out of it by about 3 meV, on average.", "The bands have a gap of 1.84 eV, against a gap of 1.17 eV in r²SCAN with spin–orbit coupling.", "Within 0.3 eV of their bottom, the conduction bands have minima at Γ (one valley) and at the zone-boundary point k = (0, 1, 0) (one valley, 0.14 eV higher). Here k is in the reciprocal axes of the conventional cell. Valleys with a barrier of under 15 meV between them count as one.", "A null Seebeck coefficient at one doping is where the Fermi level would lie over 0.5 eV beyond the gap, which wasn't calculated.", "The highest power factor is sought among the dopings of 10¹⁷ to 10²¹ per cm³ that give the coefficient the carriers' own sign, and leave the Fermi level within 0.5 eV of the gap. At 300, 600 and 900 K it is still rising at one of those limits. At 300, 600 and 900 K its coefficient is under 100 μV/K in size, so the carriers' own conduction of heat would leave a poor thermoelectric."]}, "run_times": {"this_property": ["r²SCAN+SOC single point with band energies, 7 runs (8 atoms, 60 k-points): from 9 s (bands at 8 k-points) to 30 s (bands at 127 k-points) on 16 vCPUs (AMD EPYC), summing to 2.6 min.", "r²SCAN+SOC single point with band energies (8 atoms, 60 k-points, bands at 5 k-points): 25 s on 4 vCPUs (AMD EPYC).", "Gaussian-process model of a hybrid's correction to the bands, 3 runs: 2 to 3 s each on 4 vCPUs (AMD EPYC), summing to 7 s.", "HSE06+SOC single point with band energies, 2 runs (8 atoms, 3×3×3 k-mesh, light settings): 81 s (bands at 18 k-points) and 94 s (bands at 23 k-points) on 16 vCPUs (AMD EPYC).", "BoltzTraP2, band interpolation and Boltzmann transport (8 atoms, 12 bands, 532 irreducible k-points): 33 s on 4 vCPUs (AMD EPYC).", "BoltzTraP2, band interpolation and search for valleys (8 atoms, 12 bands, 532 irreducible k-points): 26 s on 4 vCPUs (AMD EPYC).", "Together these used 95 vCPU-minutes."]}}